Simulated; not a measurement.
{"formula": "Nb3Mn3C", "space_group": "I4_1md", "property": "orbital make-up of the electronic states", "method": {"name": "r²SCAN, with Löwdin's projections of the states", "program": "our DFT code", "known_error": "In our tests on 61 crystals, our DFT code and VASP agreed within 0.05 eV on a centre and 1 point on a share nine times in ten, but another choice of orbitals often changes a share by 10 to 60% of itself, and typically moves a centre by 0.1 eV, or by 0.3 for an early metal's d and 0.7 for a metal's p."}, "notes": ["Our DFT code projects the states on free atoms' orbitals, made orthogonal by Löwdin's method, and our own script averages over energy, so counts and shares are approximate.", "A shell's centre is the mean energy of the middle 80% of its filled states, over all its element's atoms, and its marks are the means around their 10% and 90% points. Its count includes its share of the bonds, so a formally empty shell has one too.", "Energies are from the Fermi level, and states are counted down to −12 eV, or −17 for Nb 4d and C 2p. A shell may have gaps between its marks, so its centre is a mean and needn't be a level. Weight in a distant band can pull a mark far out, and the centre too.", "Densities of states are of both spins, and are converged to about 5%, except beside narrow peaks and in dips. Those at the Fermi level are averaged over about 0.1 eV, so beside a steep edge they take in its tail.", "The rest of the states lies in shells that aren't named, such as most elements' outer s, or in no orbital, as between the atoms. Most metals' empty p shells aren't projected on, so their neighbours' counts and shares take in part of that weight.", "The remaining notes are on the crystal's structure and ground state.", "A non-collinear magnetic order, of which none was calculated, may be lower.", "r²SCAN can give a metal moments that are too large, or that the real one lacks, and can choose the wrong order.", "r²SCAN's large moments on Mn made several metals' volumes over 5% too large in our tests."], "structure": {"cell": {"a": 8.279, "c": 11.704}, "sites": [["Nb", "4a", 0, 0, 0], ["Nb", "4a", 0, 0, 0.3796], ["Nb", "16c", 0.1852, 0.1876, 0.1788], ["Mn", "8b", 0, 0.168, 0.5944], ["Mn", "8b", 0, 0.2384, 0.8101], ["Mn", "8b", 0, 0.3407, 0.0035], ["C", "8b", 0, 0.2463, 0.3052]], "relaxed_in": "r²SCAN", "starting_structure": "a calculated one from the Alexandria database"}, "values": {"filled_shells": {"Nb 4d": {"electrons_per_atom": 4.2, "centre_eV": -2.37, "lower_mark_eV": -5.6, "upper_mark_eV": -0.5}, "Mn 3d": {"electrons_per_atom": 5.6, "centre_eV": -2.78, "lower_mark_eV": -4.1, "upper_mark_eV": -0.9}, "C 2p": {"electrons_per_atom": 3.2, "centre_eV": -4.03, "lower_mark_eV": -5.5, "upper_mark_eV": -2.1}}, "states_at_the_fermi_level_per_eV_per_atom": 0.46, "mean_states_per_eV_per_atom_in_ranges_from_the_fermi_level": {"−1.5 to 0 eV": 0.84, "−0.3 to 0 eV": 0.7, "0 to 0.3 eV": 0.37, "0 to 1.5 eV": 0.78}, "shares_at_the_fermi_level_percent": {"Nb 4d": 46, "Mn 3d": 33, "C 2p": 3, "the rest": 18}, "states_at_the_fermi_level_per_eV_per_atom_of_its_element": {"Nb 4d": 0.49, "Mn 3d": 0.35, "C 2p": 0.084}}, "ground_state": {"method": "r²SCAN", "program": "our DFT code", "energy_above_hull_meV_per_atom": 0, "magnetic_order": "ferrimagnetic"}, "notes_on_the_results": {"notes": ["Within 1.5 eV of the Fermi level the density of states, per eV and atom and averaged over about 0.1 eV, is highest (1.07) at the upper end of that range. Within 1.5 eV of the Fermi level it is lowest (0.34) at +0.10 eV.", "The remaining notes are on the crystal's structure and ground state.", "The crystal's relaxation began in space group Fd-3m with 28 atoms in the primitive cell, and didn't keep that symmetry."]}, "run_times": {"this_property": ["Our DFT code, r²SCAN single point with density of states (28 atoms, 6×6×6 k-mesh, 11×11×11 k-mesh for the density of states, spin-polarised): 12 min on 16 vCPUs (Intel Xeon)."]}}